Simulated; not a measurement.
{"material": "amorphous Si₀.₉Er₀.₁O₁.₆₇N₀.₁₉ on GaN", "family": "amorphous insulators on GaN and silicon carbide", "design": {"channel": "GaN", "host": "Si", "guest": "Er", "share": 0.1, "nitrogen": 0.1}, "what": "band alignment of amorphous Si₀.₉Er₀.₁O₁.₆₇N₀.₁₉ on GaN(0001)", "method": "The line-up is the mean of 10 stacks in r²SCAN, and the insulator's edges are the median of 6 vibrating cells in dielectric-dependent PBE0. All were quenched with the learned potential PET-MAD. The channel's edges are HSE06's, with spin–orbit coupling. The code is our DFT code, but for the channel's lattice and spin–orbit shift and the permittivity, which are VASP's. The interfaces are abrupt, with no interlayer. A stack has a gap if r²SCAN gives it over 0.3 eV at its one k-point. The others are averaged in, and the barriers are unsound if they are the majority. The optical permittivity is from r²SCAN in VASP.", "check_against_measurements": {"summary": "Barriers for holes were compared with 18 photoemission values from three groups, mostly of simple oxides on GaN. A change of insulator within one group's values was 0.63 eV off, against 1.03 eV for predicting no change, but among the metal oxides alone it was hardly better than predicting no change. Barriers for electrons failed the same check (1.6 eV off, no better than no change), and oxynitrides, the interface's own dipole and the other properties are unchecked.", "properties": {"barrier for holes": {"bar": "missed, with an error in a change of 0.63 eV, where 0.5 was allowed and predicting no change gives 1.03", "least_change_taken_as_resolved": "0.65 eV"}}, "failed": {"barrier for electrons": "an error in a change of 1.63 eV, against a bar of 0.50 and 1.60 for predicting no change"}}, "known_limit": "Against 12 measured cases on GaN and SiC, ten of this method's conduction edges were within about 0.8 eV, as often high as low. MgO's was about 3 eV too low, and that of an oxide of Al and Ti 1.5 eV too high. So a change in the barrier for electrons between insulators was no better than predicting none. Where our DFT code holds a lanthanide's 4f shell in the core, it uses pslibrary's PAW files with an added f projector. That projector was set by agreement with VASP, so a repeat in VASP isn't wholly independent.", "caveats": ["The learned potential treated Er as Y. DFT has Er with its 4f shell in the core, so the edges leave out any 4f levels.", "By our own rule, a cell is partly crystallised if its cations' strongest Bragg peak is over half a perfect crystal's. Glassy ones have 0.15 to 0.4 of it, and some lie between.", "The hybrid's gaps of these glasses can miss those of real films by about 2 eV either way. Silica's is 9.9 eV against a measured 8.9 (Afanas'ev and Stesmans, 2000), and MgO's barriers on GaN are 2.3 eV for holes and 0.1 for electrons, against a measured 1.2 and 2.8 (Supardan and colleagues, 2019)."], "against_photoemission": "This very pair wasn't compared. In the check's SiO₂ on GaN, the barrier for holes is within 0.1 eV of the median of 2 series of measurements (whose values span 1.2 eV). Nitrogen moves the valence edge, and this design may miss by another amount.", "percent_of_stacks_with_a_gap": 60.0, "channel_gap_ev": 3.154, "values": {"electron_barrier_ev": 3.648, "hole_barrier_ev": 0.939, "insulator_gap_ev": 7.741, "density_g_cm3": 2.884, "optical_permittivity": 2.415}, "standard_errors_of_sampling": {"electron_barrier_ev": 0.211, "hole_barrier_ev": 0.207, "insulator_gap_ev": 0.108, "density_g_cm3": 0.039, "optical_permittivity": 0.015}, "partly_crystallised_but_counted_with_the_rest": {"stacks": "0 of 10", "cells_of_the_glass": "0 of 6"}, "definitions": "The barrier for holes is the channel's valence edge less the insulator's, and that for electrons is the insulator's conduction edge less the channel's. By our own rule, the glass's valence edge passes over one filled level for every 20 anions, which in oxides usually puts it 0.2 to 0.7 eV under the highest, and with nitrogen can put it further. Its conduction edge passes over up to as many empty levels that are spread over fewer than ten atoms.", "run_times": ["r²SCAN and HSE06 on the channel's crystal in our DFT code (4 atoms): 11 s on 16 vCPUs (Intel Xeon).", "melt, quench and vibrations of the glass with PET-MAD, 6 runs (114 atoms): 1,240 to 2,476 s each on 4 vCPUs (AMD EPYC, Intel Xeon).", "r²SCAN relaxation of the glass in our DFT code, 6 runs (114 atoms): 163 to 349 s each on 16 vCPUs (AMD EPYC, Intel Xeon).", "levels of the glass in our DFT code, once with HSE06 and twice with dielectric-dependent PBE0, 6 runs (114 atoms): 225 to 334 s each on 16 vCPUs (AMD EPYC, Intel Xeon).", "melt and quench of the insulator on the channel with PET-MAD, 10 runs (297 atoms): 1,537 to 3,090 s each on 16 vCPUs (AMD EPYC).", "r²SCAN relaxation of the stack in our DFT code, 10 runs (387 atoms): 338 to 2,160 s each on 16 vCPUs (AMD EPYC, Intel Xeon)."]}